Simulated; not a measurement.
{"formula": "SrNiO3", "space_group": "P6_3mc", "property": "infrared spectrum", "method": {"name": "r²SCAN+U (U = 2.4 eV on Ni), from the harmonic vibrations at Γ and the Born charges", "program": "dft", "known_error": "In our tests of r²SCAN on 200 measured infrared and Raman lines of 41 crystals, half of the frequencies were within 1.6% and nine in ten within 7%, soft ones worst, but no intensity was compared with a measurement."}, "notes": ["Only a few kinds of bond are examined in naming a mode's motion, so it may also stretch others.", "The lines are at their harmonic, transverse frequencies. Stability away from Γ wasn't calculated. Intensities are areas, averaged over directions and for a mole of the formula as it's written. A relative one has the largest as 100, and is null where symmetry forbids the line. Brackets give the direction of the field that is absorbed. Only the main shares of the kinetic energy are given.", "The remaining notes are on the crystal's structure and ground state.", "In a compound of low-spin Fe, Co or Ni without moments, the gap in r²SCAN+U can be too wide as well as too narrow."], "caution": "Some of these results are doubtful; see the notes after them.", "structure": {"cell": {"a": 5.386, "c": 4.765}, "sites": [["Sr", "2b", "1/3", "2/3", 0], ["Ni", "2a", 0, 0, 0.1888], ["O", "6c", 0.1532, 0.8468, 0.4371]], "relaxed_in": "r²SCAN+U (U = 2.4 eV on Ni)", "starting_structure": "a calculated one from the Alexandria database"}, "values": {"infrared_active_lines": 7, "strongest_line_cm-1": 498, "its_intensity_km_per_mol": 1495, "total_intensity_km_per_mol": 2673, "highest_polar_longitudinal_frequency_cm-1": 686, "lines": [{"frequency_cm-1": 72, "symmetry": "A1 (∥ c)", "relative_intensity": 9, "raman_active": true, "kinetic_energy": "Sr 55%, Ni 25%, O 20%"}, {"frequency_cm-1": 105, "symmetry": "B1", "relative_intensity": null, "raman_active": false, "kinetic_energy": "Sr 100%"}, {"frequency_cm-1": 123, "symmetry": "A2", "relative_intensity": null, "raman_active": false, "kinetic_energy": "O 100%"}, {"frequency_cm-1": 142, "symmetry": "E2", "relative_intensity": null, "raman_active": true, "kinetic_energy": "Sr 100%"}, {"frequency_cm-1": 151, "symmetry": "E1 (⊥ c)", "relative_intensity": 26, "raman_active": true, "kinetic_energy": "Sr 55%, Ni 24%, O 21%"}, {"frequency_cm-1": 302, "symmetry": "E2", "relative_intensity": null, "raman_active": true, "kinetic_energy": "Ni 65%, O 35%"}, {"frequency_cm-1": 318, "symmetry": "B2", "relative_intensity": null, "raman_active": false, "kinetic_energy": "O 100%"}, {"frequency_cm-1": 348, "symmetry": "E2", "relative_intensity": null, "raman_active": true, "kinetic_energy": "O 99%"}, {"frequency_cm-1": 433, "symmetry": "E1 (⊥ c)", "relative_intensity": 0, "raman_active": true, "kinetic_energy": "O 92%"}, {"frequency_cm-1": 453, "symmetry": "E1 (⊥ c)", "relative_intensity": 0, "raman_active": true, "kinetic_energy": "O 99%", "motion": "stretches Ni–O"}, {"frequency_cm-1": 472, "symmetry": "E2", "relative_intensity": null, "raman_active": true, "kinetic_energy": "O 66%, Ni 34%", "motion": "stretches Ni–O"}, {"frequency_cm-1": 498, "symmetry": "A1 (∥ c)", "relative_intensity": 100, "raman_active": true, "kinetic_energy": "O 55%, Ni 45%", "motion": "stretches Ni–O"}, {"frequency_cm-1": 505, "symmetry": "B1", "relative_intensity": null, "raman_active": false, "kinetic_energy": "Ni 59%, O 40%"}, {"frequency_cm-1": 549, "symmetry": "B1", "relative_intensity": null, "raman_active": false, "kinetic_energy": "O 99%", "motion": "stretches Ni–O"}, {"frequency_cm-1": 558, "symmetry": "E2", "relative_intensity": null, "raman_active": true, "kinetic_energy": "O 100%", "motion": "stretches Ni–O"}, {"frequency_cm-1": 635, "symmetry": "E1 (⊥ c)", "relative_intensity": 43, "raman_active": true, "kinetic_energy": "O 63%, Ni 37%", "motion": "stretches Ni–O"}, {"frequency_cm-1": 666, "symmetry": "A1 (∥ c)", "relative_intensity": 0, "raman_active": true, "kinetic_energy": "O 100%", "motion": "stretches Ni–O"}, {"frequency_cm-1": 678, "symmetry": "B1", "relative_intensity": null, "raman_active": false, "kinetic_energy": "O 61%, Ni 39%", "motion": "stretches Ni–O"}]}, "ground_state": {"method": "r²SCAN+U", "program": "dft", "energy_above_hull_meV_per_atom": 16, "magnetic_order": "none"}, "notes_on_the_results": {"notes": ["By symmetry, the optical modes are 5E2, seen in Raman spectra alone; 3A1 + 4E1, seen in both Raman and infrared spectra; and A2 + 4B1 + B2, seen in neither.", "The Born charges, as means over directions and each element's atoms, are 2.85 for Sr, 2.41 for Ni and −1.75 for O. A line's dipole needn't follow from the mean Born charges, since their principal values run from 1.14 to 4.94 for Ni and from −2.54 to −0.83 for O.", "The stiffness against its softest strain is too small, or too uncertain, to tell whether the structure is mechanically stable.", "The remaining notes are on the crystal's structure and ground state.", "The crystal lies 16 meV per atom above another structure of this formula, one from our own calculations in space group Pnma."]}, "run_times": {"this_property": ["r²SCAN+U DFPT Γ-point phonons, permittivity and Born charges with their ground state (10 atoms, 150 k-points, 6×6×6 k-mesh for the field's response in a reduced basis, 10×10×10 k-mesh for the sum of the electric susceptibility): 4.0 min on 16 vCPUs (AMD EPYC)."]}}